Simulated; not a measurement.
{"formula": "BaY2Mg3", "space_group": "P4/mmm", "property": "relaxed structure and formation energy", "method": {"name": "r²SCAN", "program": "dft", "known_error": "On alloys and other crystals with few anions or none in our tests, it missed measured formation enthalpies by 0.05 eV per atom and volumes by 1.5% on average. Its competing phases and elements may have used any of our builds. Put on one zero, their energies agreed within 0.13 meV per atom in nine of ten, but about one magnetic run in fifty ended in another state."}, "notes": ["A learned potential took the relaxation's first steps, and DFT finished it. No distortion of lower symmetry was looked for, except any that an order of spins or orbitals brings, so the crystal may be unstable against one.", "The hull is built from a list of measured and predicted phases of these elements, in the same method. Most of those were relaxed by a learned potential and then loosely by DFT, which in a few left the potential's cell as it was.", "In our tests the cohesive energies of 22 transition metals missed by 0.4 eV per atom on average, and a compound carries its elements' errors in proportion.", "The states at the Fermi level are averaged over about 0.1 eV.", "A label such as Mg1 counts that element's sites, in the structure's order.", "The formation energy is relative to bcc Ba, hcp Y (ferromagnetic in r²SCAN, unlike the real metal; the moments lower that metal by about 40 meV per Y atom) and hcp Mg.", "Our list of phases has no other structure of this formula, so none was compared."], "structure": {"cell": {"a": 3.921, "c": 12.354}, "sites": [["Ba", "1a", 0, 0, 0], ["Y", "2g", 0, 0, 0.3522], ["Mg", "1d", 0.5, 0.5, 0.5], ["Mg", "2h", 0.5, 0.5, 0.2068]], "relaxed_in": "r²SCAN", "before_relaxation": {"source": "a calculated one from the Alexandria database", "space_group": "P4/mmm", "cell": {"a": 3.877, "c": 12.508}, "sites": [["Ba", "1a", 0, 0, 0], ["Y", "2g", 0, 0, 0.3549], ["Mg", "1d", 0.5, 0.5, 0.5], ["Mg", "2h", 0.5, 0.5, 0.2055]]}}, "values": {"formation_energy_eV_per_atom": -0.064, "energy_above_hull_meV_per_atom": 35, "cohesive_energy_eV_per_atom": 2.63, "band_gap_eV": 0.0, "states_at_fermi_level_per_eV_per_atom": 1.01, "unenhanced_sommerfeld_coefficient_mJ_per_K2_per_mol_of_atoms": 2.37, "density_g_per_cm3": 3.39, "volume_Å3_per_atom": 31.66, "magnetic_order": "none", "dimensions_of_bonding": 3, "is_polar": false, "nearest_neighbours_Å": {"Y–Mg": 3.3, "Ba–Mg": 3.77}, "neighbours": {"Ba": "8 Mg at 3.77 Å and 4 Ba at 3.92 Å", "Y": "8 Mg (4 at 3.30 and 4 at 3.32 Å) and 1 Y at 3.65 Å", "Mg1": "8 Y at 3.32 Å and 2 Mg at 3.62 Å", "Mg2": "4 Y at 3.30 Å, 1 Mg at 3.62 Å and 4 Ba at 3.77 Å"}, "lowest_mixture_of_other_formulas": [{"formula": "YMg", "space_group": "Pm-3m", "share_of_atoms": 0.667, "formation_energy_eV_per_atom": -0.112, "structure_is_from": "the Materials Project"}, {"formula": "BaMg2", "space_group": "P6_3/mmc", "share_of_atoms": 0.25, "formation_energy_eV_per_atom": -0.097, "structure_is_from": "the Materials Project"}, {"formula": "Ba", "share_of_atoms": 0.083}], "energy_above_that_mixture_meV_per_atom": 35}, "notes_on_the_results": {"notes": ["The relaxed crystal is itself among the listed phases, one from Alexandria.", "No lower state came from starting with parallel or opposed spins. The first, coarse run had moments, which died in the relaxation."]}, "run_times": {"relaxation_and_ground_state": ["The learned potential PET-MAD, first guess at the structure, which DFT may not use (6 atoms): 14 s on 4 vCPUs (AMD EPYC).", "r²SCAN single point, 17 runs: from 6 s (6 atoms, 200 k-points, light settings) to 18 s (12 atoms, 98 k-points, spin-polarised, light settings) on 4 vCPUs (AMD EPYC), summing to 3.5 min.", "r²SCAN single point, 2 runs (12 atoms, 128 k-points, spin-polarised, light settings): 11 s each on 16 vCPUs (AMD EPYC).", "r²SCAN relaxation, 2 runs (6 atoms, 196 k-points, spin-polarised, 4 steps): 15 to 16 s each on 16 vCPUs (AMD EPYC).", "r²SCAN single point with band energies (6 atoms, 256 k-points, bands at 126 k-points): 15 s on 4 vCPUs (AMD EPYC).", "Together these used 30 vCPU-minutes."]}}